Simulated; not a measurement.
{"formula": "CrNi2Ir", "space_group": "I-4m2", "property": "surface energy and work function", "of": {"face": "(1 0 1)", "terminations": ["half a plane of Ni, with Ni at 0.81 Å and Ir at 1.62 Å beneath it as cut", "half a plane of Ni, with Cr at 0.81 Å beneath it as cut"]}, "method": {"name": "r²SCAN on a slab", "program": "dft", "known_error": "In our r²SCAN tests on four faces of Fe and Ni, work functions were 0.25 to 1.0 eV too low, and Fe's mean surface energy matched measurement; other magnets' are untested."}, "notes": ["The slab was started in the crystal's magnetic order, and no other was tried at the face.", "The surface stress is rough: in our test on one face of a metal, it went from 0.8 to 1.9 N/m with the mesh and the thickness.", "The moments are sizes, for each element's outermost atoms, however deep those lie. Each is within a sphere whose radius is about 0.4 of its atom's shortest bond, so a change in that bond at the face changes the value by that alone.", "The cut leaves half of one plane on each side, and a face that ends in a whole plane can have very different values.", "The cut breaks 27.2 Cr–Ni (2.56 to 2.57 Å), 20.4 Ni–Ir (2.56 to 2.57 Å), 13.6 Ni–Ni (2.57 Å) and 6.8 Cr–Ir (2.57 Å) bonds per nm², for the two new faces together.", "The slab's two sides differ, so its energy and stress are their means, and any pair of numbers is in the order of the terminations.", "The slab is bare and stoichiometric. A learned potential (PET-OMat) chose its cut and starting positions, from which r²SCAN relaxed it, with its middle held. A reconstruction may have been missed, and no other thickness was tried.", "The values leave out spin–orbit coupling.", "The remaining notes are on the crystal's structure and ground state.", "r²SCAN puts the magnetic metals Cr, Fe and Co too low in energy beside many of their compounds, so one that has been made can seem unstable, most of all where that element is among its competing phases.", "r²SCAN can give a metal moments that are too large, or that the real one lacks, and can choose the wrong order."], "values": {"mean_surface_energy_J_per_m2": 2.75, "work_function_eV": [4.7, 4.38], "mean_tensile_surface_stress_averaged_over_directions_N_per_m": 1.1, "outer_atoms_move_out_from_slab_middle_A": [{"Ni": -0.18}, {"Ni": -0.15}], "moment_within_spheres_of_topmost_atoms_μB": [{"Ni": 0.85, "Cr": 2.31}, {"Ni": 0.55, "Cr": 3.06}], "their_moment_within_spheres_in_the_crystal_μB": [{"Ni": 0.0, "Cr": 2.25}, {"Ni": 0.0, "Cr": 2.25}]}, "structure": {"cell": {"a": 3.621, "c": 7.285}, "sites": [["Cr", "2a", 0, 0, 0], ["Ni", "2b", 0, 0, 0.5], ["Ni", "2c", 0, 0.5, 0.25], ["Ir", "2d", 0, 0.5, 0.75]], "relaxed_in": "r²SCAN", "starting_structure": "a calculated one from the Alexandria database", "slab": {"atoms": 32, "thickness_A": 13.0, "surface_cell": {"a": 4.45, "b": 6.79, "gamma": 102.8}}}, "ground_state": {"method": "r²SCAN", "program": "dft", "energy_above_hull_meV_per_atom": 42, "magnetic_order": "antiferromagnetic"}, "notes_on_the_results": {"notes": ["Another cut of this face gives 2.66 J/m², as the mean of its two sides."]}, "run_times": {"this_property": ["The learned potential PET-OMat, first guess at the structure, which DFT may not use (8 atoms): 8 s on 4 vCPUs (AMD EPYC).", "The learned potential PET-OMat, screening and relaxations of candidate slabs, 3 runs (at most 96 atoms): from 19 s (1 face) to 2.3 min (13 faces) on 16 vCPUs, summing to 3.5 min.", "r²SCAN relaxation in a fixed cell, 4 runs (spin-polarised, cell with vacuum, 5 steps): from 2.2 min (24 atoms, 72 k-points) to 3.9 min (32 atoms, 54 k-points) on 16 vCPUs, summing to 13 min.", "r²SCAN single point, 7 runs (spin-polarised): from 38 s (8 atoms, 2,178 k-points) to 3.4 min (32 atoms, 104 k-points, cell with vacuum) on 16 vCPUs (AMD EPYC), summing to 14 min.", "Together these used 8.2 vCPU-hours.", "These runs were for 4 cuts of its faces together."]}}